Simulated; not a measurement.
{"formula": "Ca4Sb2N", "space_group": "I4/mmm", "property": "relaxed structure and formation energy", "method": {"name": "r²SCAN+rVV10", "program": "dft"}, "notes": ["A learned potential took the relaxation's first steps, and DFT finished it. No distortion of lower symmetry was looked for, except any that an order of spins or orbitals brings, so the crystal may be unstable against one.", "The values with spin–orbit coupling rest on a further run, with no atom moved. All the others leave it out.", "The hull is built from a list of measured and predicted phases of these elements, in the same method. Most of those were relaxed by a learned potential and then loosely by DFT, which in a few left the potential's cell as it was.", "The states at the Fermi level are averaged over about 0.1 eV.", "A label such as Ca1 counts that element's sites, in the structure's order.", "The formation energy is relative to fcc Ca, rhombohedral Sb and N₂ molecules.", "Our list of phases has no other structure of this formula, so none was compared."], "structure": {"cell": {"a": 4.756, "c": 15.949}, "sites": [["Ca", "4c", 0, 0.5, 0], ["Ca", "4e", 0, 0, 0.1583], ["Sb", "4e", 0, 0, 0.3591], ["N", "2a", 0, 0, 0]], "relaxed_in": "r²SCAN+rVV10", "before_relaxation": {"source": "a calculated one from the Alexandria database", "space_group": "I4/mmm", "cell": {"a": 4.804, "c": 16.068}, "sites": [["Ca", "4c", 0, 0.5, 0], ["Ca", "4e", 0, 0, 0.1576], ["Sb", "4e", 0, 0, 0.3588], ["N", "2a", 0, 0, 0]]}}, "values": {"formation_energy_eV_per_atom": -1.205, "energy_above_hull_meV_per_atom": 58, "cohesive_energy_eV_per_atom": 3.95, "band_gap_eV": 0.0, "states_at_fermi_level_per_eV_per_atom": 0.41, "unenhanced_sommerfeld_coefficient_mJ_per_K2_per_mol_of_atoms": 0.96, "density_g_per_cm3": 3.85, "volume_Å3_per_atom": 25.77, "magnetic_order": "none", "formation_energy_with_spin_orbit_eV_per_atom": -1.21, "band_gap_with_spin_orbit_eV": 0.0, "states_at_fermi_level_with_spin_orbit_per_eV_per_atom": 0.42, "dimensions_of_bonding": 3, "is_polar": false, "nearest_neighbours_Å": {"Ca–N": 2.38, "Ca–Sb": 3.2}, "neighbours": {"Ca1": "2 N at 2.38 Å (180° apart) and 4 Sb at 3.27 Å", "Ca2": "1 N at 2.52 Å and 5 Sb (1 at 3.20 and 4 at 3.37 Å)", "Sb": "9 Ca (1 at 3.20, 4 at 3.27 and 4 at 3.37 Å)", "N": "6 Ca (4 at 2.38 and 2 at 2.52 Å) [NCa₆ octahedron]"}, "shortest_distances_of_other_pairs_Å": {"Ca–Ca": 3.36}, "lowest_mixture_of_other_formulas": [{"formula": "Ca3SbN", "space_group": "Pm-3m", "share_of_atoms": 0.714, "formation_energy_eV_per_atom": -1.332, "structure_is_from": "the Materials Project"}, {"formula": "CaSb", "space_group": "P-62m", "share_of_atoms": 0.286, "formation_energy_eV_per_atom": -1.09, "structure_is_by_analogy": true}], "energy_above_that_mixture_meV_per_atom": 58}, "notes_on_the_results": {"notes": ["No lower state came from starting with parallel or opposed spins."], "on_the_method": {"known_error": "On compounds with a large volume per atom in our tests, it missed measured formation enthalpies by 0.06 eV per atom and volumes by 1.7% on average. Its competing phases and elements may have used any of our builds. Put on one zero, their energies agreed within 0.13 meV per atom in nine of ten, but about one magnetic run in fifty ended in another state."}}, "run_times": {"relaxation_and_ground_state": ["The learned potential PET-MAD, first guess at the structure, which DFT may not use (7 atoms): 16 s on 4 vCPUs (AMD EPYC).", "r²SCAN+rVV10 single point, 7 runs (7 atoms): from 9 s (243 k-points, light settings) to 24 s (243 k-points, spin-polarised, light settings) on 4 vCPUs (AMD EPYC), summing to 93 s.", "r²SCAN+rVV10 single point, 4 runs (14 atoms, 128 k-points, spin-polarised, light settings): 9 to 13 s each on 16 vCPUs (AMD EPYC), summing to 42 s.", "r²SCAN+rVV10 relaxation (7 atoms, 243 k-points, 5 steps): 8 s on 16 vCPUs (AMD EPYC).", "r²SCAN+rVV10 single point with band energies (7 atoms, 243 k-points, bands at 127 k-points): 6 s on 16 vCPUs (AMD EPYC).", "r²SCAN+rVV10 single point with density of states (7 atoms, 147 k-points, 1,176-point k-mesh for the density of states): 22 s on 4 vCPUs (AMD EPYC).", "r²SCAN+rVV10+SOC single point with density of states (7 atoms, 147 k-points, 1,176-point k-mesh for the density of states): 18 s on 16 vCPUs (AMD EPYC).", "Together these used 28 vCPU-minutes."]}}